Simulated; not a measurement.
{"formula": "Li2AuCd2", "space_group": "C2/m", "property": "relaxed structure and formation energy", "method": {"name": "r²SCAN", "program": "dft", "known_error": "On alloys and other crystals with few anions or none in our tests, it missed measured formation enthalpies by 0.05 eV per atom and volumes by 1.5% on average. Its competing phases and elements may have used any of our builds. Put on one zero, their energies agreed within 0.13 meV per atom in nine of ten, but about one magnetic run in fifty ended in another state."}, "notes": ["A learned potential took the relaxation's first steps, and DFT finished it. No distortion of lower symmetry was looked for, except any that an order of spins or orbitals brings, so the crystal may be unstable against one.", "The values with spin–orbit coupling rest on a further run, with no atom moved. All the others leave it out.", "The hull is built from a list of measured and predicted phases of these elements, in the same method. Most of those were relaxed by a learned potential and then loosely by DFT, which in a few left the potential's cell as it was.", "In our tests the cohesive energies of 22 transition metals missed by 0.4 eV per atom on average, and a compound carries its elements' errors in proportion.", "The states at the Fermi level are averaged over about 0.1 eV.", "The formation energy is relative to bcc Li, fcc Au and hcp Cd."], "values": {"formation_energy_eV_per_atom": -0.364, "energy_above_hull_meV_per_atom": 7, "cohesive_energy_eV_per_atom": 2.11, "band_gap_eV": 0.0, "states_at_fermi_level_per_eV_per_atom": 0.29, "unenhanced_sommerfeld_coefficient_mJ_per_K2_per_mol_of_atoms": 0.69, "density_g_per_cm3": 8.18, "volume_Å3_per_atom": 17.68, "magnetic_order": "none", "formation_energy_with_spin_orbit_eV_per_atom": -0.371, "band_gap_with_spin_orbit_eV": 0.0, "states_at_fermi_level_with_spin_orbit_per_eV_per_atom": 0.29, "dimensions_of_bonding": 3, "is_polar": false, "nearest_neighbours_Å": {"Li–Au": 2.78, "Au–Cd": 2.83}, "neighbours": {"Li": "4 Au (1 at 2.78, 1 at 3.31 and 2 at 3.32 Å), 3 Li at 2.80 Å and 7 Cd (4 at 2.87 to 2.88 and 3 at 3.25 to 3.26 Å)", "Au": "8 Li (2 at 2.78, 2 at 3.31 and 4 at 3.32 Å) and 6 Cd (2 at 2.83 and 4 at 2.84 Å)", "Cd": "3 Au (1 at 2.83 and 2 at 2.84 Å), 7 Li (4 at 2.87 to 2.88 and 3 at 3.25 to 3.26 Å) and 4 Cd (1 at 2.89, 1 at 3.25 and 2 at 3.26 Å)"}, "lowest_mixture_of_other_formulas": [{"formula": "Li3Au2Cd3", "space_group": "R3m", "share_of_atoms": 0.686, "formation_energy_eV_per_atom": -0.397, "structure_is_by_analogy": true}, {"formula": "Li3Cd4", "space_group": "C2/m", "share_of_atoms": 0.2, "formation_energy_eV_per_atom": -0.25, "structure_is_by_analogy": true}, {"formula": "Li2AuCd", "space_group": "I-4m2", "share_of_atoms": 0.114, "formation_energy_eV_per_atom": -0.43, "structure_is_from": "Alexandria"}], "energy_above_that_mixture_meV_per_atom": 7}, "structure": {"cell": {"a": 8.03, "b": 4.649, "c": 5.432, "beta": 119.3}, "sites": [["Li", "4i", 0.1956, 0, 0.5866], ["Au", "2a", 0, 0, 0], ["Cd", "4i", 0.3983, 0, 0.1954]], "relaxed_in": "r²SCAN", "before_relaxation": {"source": "a calculated one from the Alexandria database", "space_group": "C2/m", "cell": {"a": 8.187, "b": 4.676, "c": 5.508, "beta": 120.42}, "sites": [["Li", "4i", 0.1967, 0, 0.5891], ["Au", "2a", 0, 0, 0], ["Cd", "4i", 0.3994, 0, 0.197]]}}, "notes_on_the_results": {"notes": ["The crystal's structure is within 0.1 Å of space group R-3m.", "No other structure of this formula was found to lie lower.", "No lower state came from starting with parallel spins."]}, "run_times": {"relaxation_and_ground_state": ["The learned potential PET-MAD, first guess at the structure, which DFT may not use (5 atoms): 11 s on 4 vCPUs (Intel Xeon).", "r²SCAN single point, 4 runs (5 atoms): from 5 s (100 k-points, spin-polarised) to 14 s (360 k-points, spin-polarised, light settings) on 4 vCPUs (Intel Xeon), summing to 38 s.", "r²SCAN relaxation, 2 runs (5 atoms): 27 s (420 k-points, 7 steps) and 43 s (972 k-points, 8 steps) on 4 vCPUs (Intel Xeon).", "r²SCAN single point with band energies (5 atoms, 525 k-points, bands at 614 k-points): 14 s on 4 vCPUs (AMD EPYC 9R45).", "r²SCAN single point with density of states (5 atoms, 231 k-points, 1,848-point k-mesh for the density of states): 16 s on 4 vCPUs (Intel Xeon 6975P-C).", "r²SCAN+SOC single point with density of states (5 atoms, 231 k-points, 1,848-point k-mesh for the density of states): 99 s on 4 vCPUs (Intel Xeon Platinum 8175M).", "Together these used 17 vCPU-minutes."]}}